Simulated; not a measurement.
{"formula": "Li2AgCuS2", "space_group": "Ibam", "property": "band gap", "method": {"name": "HSE06, without phonons or spin–orbit coupling, but for the values that name the coupling", "program": "dft", "known_error": "In our tests on 80 compounds of Cu or Ag, HSE06 missed the measured gap by 0.35 eV on average, and was usually too narrow."}, "notes": ["Coordinates of k are in the reciprocal axes of the conventional cell."], "structure": {"cell": {"a": 5.652, "b": 11.677, "c": 6.148}, "sites": [["Li", "8g", 0, 0.2539, 0.25], ["Ag", "4a", 0, 0, 0.25], ["Cu", "4d", 0.5, 0, 0], ["S", "8j", 0.2516, 0.1411, 0]], "relaxed_in": "r²SCAN", "starting_structure": "a calculated one, made by putting other elements into a structure from the Materials Project or the Crystallography Open Database and relaxing it with the learned potential PET-OMat"}, "values": {"band_gap_eV": 2.93, "gap_type": "indirect", "valence_top_at": "zone-boundary point k = (0.5, 0.5, 0)", "conduction_bottom_at": "Γ", "least_direct_gap_eV": 3.41, "least_direct_gap_at": "zone-boundary point k = (0, 1, 0)", "band_gap_with_spin_orbit_eV": 2.92}, "ground_state": {"method": "r²SCAN", "program": "dft", "energy_above_hull_meV_per_atom": 29, "band_gap_eV": 2.14, "magnetic_order": "none"}, "notes_on_the_results": {"notes": ["The gap with spin–orbit coupling is HSE06's, less the 0.01 eV that the coupling takes from the gap in r²SCAN on this structure."]}, "run_times": {"this_property": ["HSE06 single point (12 atoms, 48 k-points): 19 s on 16 vCPUs (Intel Xeon).", "r²SCAN+SOC single point with band energies (12 atoms, 48 k-points, with a search for the band edges over many further k-points): 14 s on 16 vCPUs (Intel Xeon).", "Together these used 8.8 vCPU-minutes.", "Of these, the runs added for a study of the band edges with spin–orbit coupling (methods run: r²SCAN+SOC) used 3.7 vCPU-minutes.", "A calculation may also rest on runs that weren't added for it."]}}